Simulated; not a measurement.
{"formula": "C12H16O3S", "space_group": "P2_1", "property": "electric field gradients and quadrupole couplings", "method": {"name": "r²SCAN+rVV10", "program": "dft", "known_error": "In our tests on 74 crystals, 83 quadrupole couplings of various elements lay typically 10% from the measured ones, and within 25% four times in five, though small ones can be far off."}, "notes": ["The gradients are for atoms at rest. Vzz is the tensor's principal value of largest size. A coupling is the size of eQVzz/h, for the isotope's tabulated quadrupole moment Q (Stone, IAEA, INDC(NDS)-0833, 2021). A site's number counts its element's sites in the structure's order.", "Our tests had no ²H. Where water or a CH₃, NH₃ or NH₄ group turns, a measured coupling is an average, and can be far smaller.", "The remaining notes are on the crystal's structure and ground state.", "In a crystal of molecules, the gap in r²SCAN+rVV10 was typically 35 to 45% narrower than by G₀W₀ in our tests."], "caution": "Some of these results are doubtful; see the notes after them.", "structure": {"cell": {"a": 7.754, "b": 5.62, "c": 12.993, "beta": 100.46}, "sites": [["C", "2a", 0.0152, 0, 0.4062], ["C", "2a", 0.0785, 0.4233, 0.3091], ["C", "2a", 0.0925, 0.8438, 0.6948], ["C", "2a", 0.1252, 0.633, 0.6462], ["C", "2a", 0.1576, 0.9515, 0.1425], ["C", "2a", 0.1881, 0.0755, 0.4105], ["C", "2a", 0.2176, 0.2889, 0.361], ["C", "2a", 0.2448, 0.9686, 0.8928], ["C", "2a", 0.2795, 0.6811, 0.0422], ["C", "2a", 0.2827, 0.7131, 0.9268], ["C", "2a", 0.3395, 0.9318, 0.4665], ["C", "2a", 0.3473, 0.9041, 0.1902], ["H", "2a", -0.01, 0.8343, 0.4438], ["H", "2a", 0.1033, 0.5877, 0.2706], ["H", "2a", 0.0683, 0.9419, 0.1983], ["H", "2a", 0.1114, 0.0249, 0.8977], ["H", "2a", 0.1409, 0.1234, 0.1019], ["H", "2a", 0.1872, 0.5915, 0.8824], ["H", "2a", 0.2595, 0.5743, 0.6503], ["H", "2a", 0.2964, 0.4927, 0.0653], ["H", "2a", 0.3092, 0.7421, 0.4627], ["H", "2a", 0.3507, 0.3477, 0.3607], ["H", "2a", 0.3372, 0.0918, 0.9386], ["H", "2a", 0.3605, 0.7643, 0.2501], ["H", "2a", 0.3717, 0.9792, 0.5495], ["H", "2a", 0.4118, 0.6581, 0.9132], ["H", "2a", 0.4217, 0.0619, 0.2199], ["H", "2a", 0.457, 0.9618, 0.4329], ["O", "2a", 0.1177, 0.7605, 0.0689], ["O", "2a", 0.414, 0.8198, 0.1012], ["O", "2a", 0.4367, 0.9008, 0.7431], ["S", "2a", 0.2717, 0.0233, 0.759]], "relaxed_in": "r²SCAN+rVV10", "starting_structure": "a measured one from the Crystallography Open Database"}, "values": {"sites": {"C1": {"Vzz_1e21_V_per_m2": 2.77, "asymmetry": 0.05}, "C2": {"Vzz_1e21_V_per_m2": 2.79, "asymmetry": 0.14}, "C3": {"Vzz_1e21_V_per_m2": -2.18, "asymmetry": 0.53}, "C4": {"Vzz_1e21_V_per_m2": 2.97, "asymmetry": 0.12}, "C5": {"Vzz_1e21_V_per_m2": 4.06, "asymmetry": 0.1}, "C6": {"Vzz_1e21_V_per_m2": 3.15, "asymmetry": 0.25}, "C7": {"Vzz_1e21_V_per_m2": 2.92, "asymmetry": 0.02}, "C8": {"Vzz_1e21_V_per_m2": 2.28, "asymmetry": 0.34}, "C9": {"Vzz_1e21_V_per_m2": 3.72, "asymmetry": 0.94}, "C10": {"Vzz_1e21_V_per_m2": 1.08, "asymmetry": 0.7}, "C11": {"Vzz_1e21_V_per_m2": 0.73, "asymmetry": 0.08}, "C12": {"Vzz_1e21_V_per_m2": 4.29, "asymmetry": 0.28}, "H1": {"Vzz_1e21_V_per_m2": 2.83, "asymmetry": 0.07, "isotope": "2H", "quadrupole_coupling_size_MHz": 0.195, "highest_NQR_line_MHz": 0.15}, "H2": {"Vzz_1e21_V_per_m2": 2.88, "asymmetry": 0.08, "isotope": "2H", "quadrupole_coupling_size_MHz": 0.199, "highest_NQR_line_MHz": 0.153}, "H3": {"Vzz_1e21_V_per_m2": 2.71, "asymmetry": 0.05, "isotope": "2H", "quadrupole_coupling_size_MHz": 0.187, "highest_NQR_line_MHz": 0.143}, "H4": {"Vzz_1e21_V_per_m2": 2.6, "asymmetry": 0.03, "isotope": "2H", "quadrupole_coupling_size_MHz": 0.179, "highest_NQR_line_MHz": 0.136}, "H5": {"Vzz_1e21_V_per_m2": 2.62, "asymmetry": 0.05, "isotope": "2H", "quadrupole_coupling_size_MHz": 0.181, "highest_NQR_line_MHz": 0.138}, "H6": {"Vzz_1e21_V_per_m2": 2.77, "asymmetry": 0.04, "isotope": "2H", "quadrupole_coupling_size_MHz": 0.192, "highest_NQR_line_MHz": 0.146}, "H7": {"Vzz_1e21_V_per_m2": 2.87, "asymmetry": 0.05, "isotope": "2H", "quadrupole_coupling_size_MHz": 0.198, "highest_NQR_line_MHz": 0.151}, "H8": {"Vzz_1e21_V_per_m2": 2.53, "asymmetry": 0.03, "isotope": "2H", "quadrupole_coupling_size_MHz": 0.175, "highest_NQR_line_MHz": 0.132}, "H9": {"Vzz_1e21_V_per_m2": 2.79, "asymmetry": 0.04, "isotope": "2H", "quadrupole_coupling_size_MHz": 0.193, "highest_NQR_line_MHz": 0.147}, "H10": {"Vzz_1e21_V_per_m2": 2.77, "asymmetry": 0.07, "isotope": "2H", "quadrupole_coupling_size_MHz": 0.191, "highest_NQR_line_MHz": 0.147}, "H11": {"Vzz_1e21_V_per_m2": 2.72, "asymmetry": 0.02, "isotope": "2H", "quadrupole_coupling_size_MHz": 0.188, "highest_NQR_line_MHz": 0.142}, "H12": {"Vzz_1e21_V_per_m2": 2.61, "asymmetry": 0.04, "isotope": "2H", "quadrupole_coupling_size_MHz": 0.18, "highest_NQR_line_MHz": 0.137}, "H13": {"Vzz_1e21_V_per_m2": 2.71, "asymmetry": 0.03, "isotope": "2H", "quadrupole_coupling_size_MHz": 0.187, "highest_NQR_line_MHz": 0.142}, "H14": {"Vzz_1e21_V_per_m2": 2.71, "asymmetry": 0.02, "isotope": "2H", "quadrupole_coupling_size_MHz": 0.187, "highest_NQR_line_MHz": 0.141}, "H15": {"Vzz_1e21_V_per_m2": 2.58, "asymmetry": 0.07, "isotope": "2H", "quadrupole_coupling_size_MHz": 0.178, "highest_NQR_line_MHz": 0.137}, "H16": {"Vzz_1e21_V_per_m2": 2.81, "asymmetry": 0.03, "isotope": "2H", "quadrupole_coupling_size_MHz": 0.194, "highest_NQR_line_MHz": 0.147}, "O1": {"Vzz_1e21_V_per_m2": -19.1, "asymmetry": 0.91, "Vzz_axis": "at 90° to its shortest bond (to C)", "isotope": "17O", "quadrupole_coupling_size_MHz": 11.8, "highest_NQR_line_MHz": 3.18}, "O2": {"Vzz_1e21_V_per_m2": -18.6, "asymmetry": 0.88, "Vzz_axis": "at 89° to its shortest bond (to C)", "isotope": "17O", "quadrupole_coupling_size_MHz": 11.5, "highest_NQR_line_MHz": 3.1}, "O3": {"Vzz_1e21_V_per_m2": 16.3, "asymmetry": 0.25, "Vzz_axis": "towards a neighbouring S", "isotope": "17O", "quadrupole_coupling_size_MHz": 10.1, "highest_NQR_line_MHz": 3.0}, "S": {"Vzz_1e21_V_per_m2": -18.7, "asymmetry": 0.28, "isotope": "33S", "quadrupole_coupling_size_MHz": 31.3, "highest_NQR_line_MHz": 15.9}}}, "ground_state": {"method": "r²SCAN+rVV10", "program": "dft", "energy_above_hull_meV_per_atom": 191, "magnetic_order": "none"}, "notes_on_the_results": {"notes": ["By Löwdin's projections, O1's p orbital along the axis of Vzz holds 1.89 electrons, and the two across it 1.43 each on average; O2's p orbital along the axis of Vzz holds 1.88 electrons, and the two across it 1.43 each on average; O3's p orbital along the axis of Vzz holds 1.37 electrons, and the two across it 1.80 each on average. These counts move charge from anions to cations, so they compare only between sites with like neighbours, and to about 0.03 electron. In our tests such counts followed large changes of a gradient, but not always those of about 10%.", "Where the asymmetry is near 1, Vzz's sign and axis say little.", "The remaining notes are on the crystal's structure and ground state.", "Its volume ends 6% smaller than in the measured structure from which it began. The calculation leaves out thermal and zero-point expansion."]}, "run_times": {"this_property": ["r²SCAN+rVV10 single point with electric field gradients (64 atoms, 80 k-points): 25 s on 16 vCPUs (AMD EPYC).", "r²SCAN+rVV10 single point (64 atoms, 80 k-points): 43 s on 16 vCPUs (AMD EPYC).", "Together these used 18 vCPU-minutes."]}}